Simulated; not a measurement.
{"formula": "BaWTeO5F2", "space_group": "P2_1/c", "property": "lattice thermal conductivity", "of": {"temperature_K": 300}, "method": {"name": "the phonons' Boltzmann equation with three-phonon, four-phonon and isotope scattering, and wave-like tunnelling between branches, on forces from r²SCAN", "program": "The DFT code, phono3py 4.13 and FourPhonon 1.3, with our own scripts for the force constants", "known_error": "In our test of r²SCAN near 300 K on 7 crystals with such strongly damped phonons, it was typically a factor of 1.4 from the measured value, and mostly too low."}, "notes": ["The conductivity is a mean over directions, for the perfect lattice as it is at 0 K, whether or not that survives to this temperature.", "The force constants were fitted to the forces in 70 randomly displaced supercells, with Born charges found by perturbation theory with r²SCAN.", "The strongest bonds set the cubic forces' share, which says little of a loosely held atom.", "The carriers' medians are weighted by the heat that each mode carries, and that of the free path needn't be the product of the other two. These medians follow whichever modes still carry the heat, so more scattering can raise them.", "The carriers' speed along a direction is only its part that way, and the figures that name no direction are of the mean.", "Branches are counted from the lowest at each wavevector.", "The phonons' mesh has 105 wavevectors, and a listed mode's share of the heat is that of all its equivalent wavevectors together. The modes nearest Γ also stand for the longer waves that the mesh misses, so their shares, and those of the lowest frequencies, depend on the mesh.", "Tunnelling between branches is in the conductivity, and is left out of the shares of the heat and of the medians.", "Wavevectors q are in the reciprocal axes of the conventional cell.", "The values leave out spin–orbit coupling.", "The remaining notes are on the crystal's structure and ground state.", "In a wide-gap oxide of Ti, V, Nb, Ta, Mo or W, the gap in r²SCAN is typically 0 to 15% below the measured edge of absorption, by our tests."], "caution": "Some of these results are doubtful; see the notes after them.", "structure": {"cell": {"a": 5.488, "b": 9.968, "c": 12.33, "beta": 115.14}, "sites": [["Ba", "4e", 0.0793, 0.044, 0.3378], ["W", "4e", 0.3875, 0.2349, 0.641], ["Te", "4e", 0.4287, 0.6114, 0.5714], ["O", "4e", 0.2657, 0.736, 0.7684], ["O", "4e", 0.2885, 0.0984, 0.15], ["O", "4e", 0.2925, 0.1617, 0.7588], ["O", "4e", 0.2897, 0.5147, 0.408], ["O", "4e", 0.4083, 0.2495, 0.9852], ["F", "4e", 0.0002, 0.6715, 0.9718], ["F", "4e", 0.4163, 0.0309, 0.5999]], "relaxed_in": "r²SCAN", "starting_structure": "a measured one from the Crystallography Open Database"}, "values": {"conductivity_W_per_m_K": 1.1, "conductivity_by_axis_W_per_m_K": {"a": 0.72, "b": 1.0, "c": 1.5}, "principal_conductivities_W_per_m_K": [0.69, 1.0, 1.5], "isotopically_pure_conductivity_W_per_m_K": 1.1, "conductivity_in_100_nm_grains_W_per_m_K": 0.99, "conductivity_by_axis_within_one_100_nm_grain_W_per_m_K": {"a": 0.65, "b": 0.94, "c": 1.4}, "frequency_below_which_heat_is_carried_in_100_nm_grains_cm-1": {"50%": 43, "90%": 390}, "percent_of_heat_by_the_lowest_three_branches_in_100_nm_grains": 48, "lattice_thermal_diffusivity_mm2_per_s": 0.5, "isochoric_heat_capacity_MJ_per_m3_K": 2.15, "heat_carriers": {"median_free_path_nm": 6.8, "median_speed_km_per_s": 1.7, "median_lifetime_ps": 4.1, "percent_of_heat_capacity_that_carries_half_the_heat": 1.0}, "heat_carriers_along_the_best_direction": {"median_speed_km_per_s": 1.3, "median_lifetime_ps": 3.0, "percent_of_heat_capacity_that_carries_half_the_heat": 0.94}, "heat_carriers_along_the_worst_direction": {"median_speed_km_per_s": 1.2, "median_lifetime_ps": 5.3, "percent_of_heat_capacity_that_carries_half_the_heat": 0.32}, "frequency_below_which_heat_is_carried_cm-1": {"50%": 37, "90%": 356}, "percent_of_heat_by_frequency_cm-1": {"0 to 100": 77, "100 to 200": 5, "200 to 300": 5, "300 to 400": 5, "400 to 500": 3, "500 to 600": 1, "over 600": 5}, "percent_of_heat_by_branch": {"1": 18, "2": 20, "3": 15, "4": 7, "5": 3, "6": 2, "7 to 120": 35}, "modes_that_carry_the_most_heat": [{"branch": 2, "at": "q = (0, 1/5, 0)", "equivalent_wavevectors": 2, "frequency_cm-1": 17, "speed_km_per_s": 2.4, "lifetime_ps": 24, "percent_of_heat": 3.8}, {"branch": 4, "at": "q = (0, 0, 1/3)", "equivalent_wavevectors": 2, "frequency_cm-1": 43, "speed_km_per_s": 3.4, "lifetime_ps": 7.3, "percent_of_heat": 3.5}, {"branch": 3, "at": "q = (1/7, 0, −1/3)", "equivalent_wavevectors": 2, "frequency_cm-1": 37, "speed_km_per_s": 3.4, "lifetime_ps": 6.0, "percent_of_heat": 2.8}, {"branch": 3, "at": "q = (1/7, 0, 0)", "equivalent_wavevectors": 2, "frequency_cm-1": 28, "speed_km_per_s": 2.6, "lifetime_ps": 11, "percent_of_heat": 2.8}, {"branch": 1, "at": "q = (1/7, 0, 0)", "equivalent_wavevectors": 2, "frequency_cm-1": 16, "speed_km_per_s": 1.9, "lifetime_ps": 18, "percent_of_heat": 2.6}, {"branch": 2, "at": "q = (1/7, 1/5, 0)", "equivalent_wavevectors": 4, "frequency_cm-1": 23, "speed_km_per_s": 1.9, "lifetime_ps": 11, "percent_of_heat": 2.6}, {"branch": 2, "at": "q = (1/7, 0, 0)", "equivalent_wavevectors": 2, "frequency_cm-1": 19, "speed_km_per_s": 2.0, "lifetime_ps": 14, "percent_of_heat": 2.3}, {"branch": 1, "at": "q = (1/7, 1/5, 0)", "equivalent_wavevectors": 4, "frequency_cm-1": 15, "speed_km_per_s": 1.6, "lifetime_ps": 14, "percent_of_heat": 2.3}], "heat_capacity_weighted_anharmonic_linewidth_percent_of_frequency": 4.1, "cubic_forces_at_classical_thermal_displacements_percent_of_harmonic": 15, "four_phonon_percent_of_heat_carrying_phonons_scattering": 14, "tunnelling_percent_of_conductivity": 39}, "ground_state": {"method": "r²SCAN", "program": "dft", "energy_above_hull_meV_per_atom": 0, "magnetic_order": "none"}, "notes_on_the_results": {"notes": ["The direction of the lowest principal value lies 11° from a.", "The conductivity would be 10% higher without four-phonon scattering, and unchanged in the relaxation-time approximation.", "Our own correction for the longest sound waves, which phono3py's mesh samples poorly, gives 10% of the conductivity.", "The grains' walls are taken to scatter every phonon. The conductivity in grains includes 0.42 W/(m K) of tunnelling, which was calculated again with the walls' scattering added to the modes' widths. The values by axis within one grain include tunnelling.", "Tunnelling isn't calculated again for the mean values without four-phonon scattering and with one isotope of each element, but is held at 0.42 W/(m K).", "By the fitted force constants, the lowest optical mode at Γ is 44 cm⁻¹, moving the atoms mostly along a, with 40% of its kinetic energy on W, 29% on Ba and 19% on O; and the lowest mode of the waves that double the cell, at q = (0, 0, 1/2), is 23 cm⁻¹, moving the atoms mostly along a, with 33% of its kinetic energy on W, 26% on Ba, 20% on Te and 16% on O. Under 40 cm⁻¹ the fit can be off by tens of cm⁻¹, and can hide a weak instability. A mode can be low because its atoms are heavy, so these shares needn't show which atom is held most loosely.", "At 300 K its phonons are strongly damped. Heat then also shifts their frequencies, which is left out, and can change the value by a third or more.", "A separate calculation of its harmonic spectrum, by frozen waves, found no imaginary mode at its own wavevectors."]}, "run_times": {"this_property": ["Drawing of randomly displaced supercells: 6 s on 4 vCPUs (AMD EPYC).", "r²SCAN single point, 74 runs: from 13 s (120 atoms, 4 k-points) to 65 s (200 atoms, 4 k-points) on 16 vCPUs (AMD EPYC), summing to 38 min.", "r²SCAN DFPT permittivity and Born charges with their ground state (40 atoms, 16 k-points, further k-points of its own for the field's response): 40 s on 16 vCPUs (AMD EPYC).", "phono3py and FourPhonon, phonon Boltzmann transport with three-phonon scattering and randomly sampled four-phonon processes, after a fit of force constants to given forces (40 atoms, 105 three-phonon q-points): 14 min on 16 vCPUs (AMD EPYC).", "Together these used 14 vCPU-hours."]}}